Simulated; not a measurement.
{"formula": "LaCrS3", "space_group": "Pnma", "property": "Bader charges", "method": {"name": "r²SCAN, with Bader's analysis of the density", "program": "our DFT code", "known_error": "In our tests on over 100 crystals, our DFT code's and VASP's mean charges of an element differed by 0.01 e in the median, and by about 0.3 e at most, in perchlorates, where our DFT code's match a calculation with all the electrons."}, "notes": ["Sites are numbered by element in the order of the structure's list, and are given only where an element's atoms differ by 0.05 e or more.", "A Bader charge is not an oxidation state: in a salt it's usually smaller, and in an alloy it also counts how the atoms share the space.", "Our own script averages the atoms' charges, and gives any maximum of the density on a bond between two like atoms of a non-metal or metalloid to those atoms.", "The remaining notes are on the crystal's structure and ground state.", "r²SCAN can choose the wrong magnetic order, or give one to a crystal that really has none."], "caution": "The crystal's structure or ground state is in some doubt; see the notes after the results.", "structure": {"cell": {"a": 7.838, "b": 3.817, "c": 13.259}, "sites": [["La", "4c", 0.0881, 0.25, 0.1705], ["Cr", "4c", 0.3454, 0.25, 0.9475], ["S", "4c", 0.198, 0.25, 0.7896], ["S", "4c", 0.3337, 0.25, 0.5043], ["S", "4c", 0.4833, 0.25, 0.1076]], "relaxed_in": "r²SCAN", "starting_structure": "a calculated one from the Materials Project"}, "values": {"mean_charges_e": {"La": 1.92, "Cr": 1.4, "S": -1.11}, "charges_of_unlike_sites_e": {"S1": -1.18, "S2": -1.1, "S3": -1.04}, "mean_basin_volumes_Å3": {"La": 19.7, "Cr": 9.9, "S": 23.2}}, "ground_state": {"method": "r²SCAN", "program": "our DFT code", "energy_above_hull_meV_per_atom": 0, "magnetic_order": "antiferromagnetic"}, "notes_on_the_results": {"notes": ["The remaining notes are on the crystal's structure and ground state.", "Without a U, the gap in r²SCAN of a compound with moments on an open d shell can be several times too narrow."]}, "run_times": {"this_property": ["Our DFT code, r²SCAN single point with Bader charges (20 atoms, 120 k-points, spin-polarised): 96 s on 16 vCPUs (AMD EPYC)."]}}